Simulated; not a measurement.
{"formula": "Si3N4", "space_group": "Fd-3m", "property": "an insulator's gap by GW with its levels iterated, and r²SCAN's screening held", "method": {"name": "evGW₀, starting from the crystal as relaxed in r²SCAN", "program": "VASP 6.6.1; our DFT code", "as_run": ["evGW₀, by VASP on top of our DFT code's G₀W₀, on the structure that r²SCAN relaxed in our DFT code, without spin–orbit coupling or phonons. The levels in G are iterated, while the orbitals and the screening stay r²SCAN's."], "by_quantity": ["band gap, least direct gap: evGW₀"], "in_general": "The quasiparticle levels are put back into the Green's function until they reproduce themselves, while the orbitals and the screening stay r²SCAN's. That suits s and p semiconductors, and fails where r²SCAN's bands are poor. Spin–orbit coupling and phonons are left out. On nine simple solids it missed measured gaps, with phonons' effect removed, by 0.1 eV on average and 0.4 at worst. Our DFT code calculates the first step and VASP the further cycles. Our own scripts extrapolate the first step in plane waves and k-points, add the cycles' change, and interpolate onto denser bands.", "caveats": ["Those differ slightly, which adds to the error of any difference between the runs, and can by itself fail a check."]}, "notes": ["evGW₀, by VASP on top of our DFT code's G₀W₀, on the structure that r²SCAN relaxed in our DFT code, without spin–orbit coupling or phonons. The levels in G are iterated, while the orbitals and the screening stay r²SCAN's."], "values": {"band_gap_by_evGW₀_in_eV": 5.59, "least_direct_gap_by_evGW₀_in_eV": 5.63}, "structure": {"origin_choice": 2, "cell": {"a": 7.73}, "sites": [["Si", "8a", 0.125, 0.125, 0.125], ["Si", "16d", 0.5, 0.5, 0.5], ["N", "32e", 0.2574, 0.2574, 0.2574]], "relaxed_in": "r²SCAN", "starting_structure": "a calculated one from the Open Quantum Materials Database"}, "notes_on_the_results": {"notes": ["Band gap by evGW₀: 5.59 eV, indirect, from a point near k = (0.33, 0.33, 0) to Γ. The least direct gap is 5.63 eV, at Γ. Other k-points, in another valley or along a flat band, lie so near an edge in energy that whether the gap is direct is too close to tell. Taken at face value, the valence band is 0.04 eV lower at Γ than at a point near k = (0.33, 0.33, 0). Here k is in the reciprocal axes of the conventional cell.", "Between the two edge states r²SCAN gives a gap of 4.03 eV, one step of GW from it gives 5.45 and evGW₀ gives 5.59.", "One step keeps only the share Z of the correction, 0.82 at the top and 0.85 at the bottom, and iterating the levels restores part of the rest.", "Convergence: the first step is our DFT code's, extrapolated in its k-mesh and basis, with a remainder that is fitted to higher cutoffs in small cells. What the cycles add to it is VASP's, on 16 k-points with the screening cut off at 100 eV. The numerical error is about ±0.09 eV, its largest part from the first step's extrapolations."], "on_the_method": {"caveats": ["The numerical error is about ±0.09 eV, its largest part from the first step's extrapolations."], "uncertainty_of_the_calculation": {"band gap": "0.09 eV"}}}, "run_times": {"this_calculation": ["Our DFT code, G₀W₀@r²SCAN quasiparticle energies with their ground state, 3 runs (14 atoms, 294 bands, 100 eV screening cutoff): from 7 s (4 k-points) to 16 s (4×4×4 k-mesh) on 4 vCPUs (AMD EPYC), summing to 34 s.", "Our DFT code, G₀W₀@r²SCAN quasiparticle energies with their ground state, 3 runs (14 atoms, 4 k-points): from 18 s (588 bands, 165 eV screening cutoff) to 13 min (2,130 bands, 400 eV screening cutoff) on 4 vCPUs (AMD EPYC), summing to 15 min.", "Our DFT code, r²SCAN single point with band energies (14 atoms, 5×5×5 k-mesh, bands at 6 k-points): 3 s on 4 vCPUs (AMD EPYC)."]}}